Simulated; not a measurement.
{"formula": "SmMn2Ge2", "space_group": "I4/mmm", "property": "plasma frequency and Fermi velocity", "method": {"name": "r²SCAN", "program": "Our DFT code and BoltzTraP2 26.3.1", "known_error": "In our tests on 28 metals, its plasma frequencies missed the measured ones by 13% in the median and were mostly too high, most of all in the magnets Fe and FeSn, at 1.7 and 2.6 times the measured."}, "notes": ["BoltzTraP2 interpolated the bands from 390 irreducible k-points. The sums over the Fermi surface are at 300 K, without spin–orbit coupling. The plasma frequency is Drude's, unscreened. All electrons are taken to have one mean free path λ, which isn't calculated. Correlations that make electrons heavier are left out.", "These are the figures of the magnetic order that is given, and can change much with that order.", "The remaining notes are on the crystal's structure and ground state.", "Sm is calculated as trivalent, with its 4f electrons held in the core, so their moment and levels are left out. Its PAW file is pslibrary's, regenerated with an added f projector that was set by agreement with VASP.", "r²SCAN can give a metal moments that are too large, or that the real one lacks, and can choose the wrong order.", "r²SCAN's large moments on Mn made several metals' volumes over 5% too large in our tests."], "caution": "The crystal's structure or ground state is in some doubt; see the notes after the results.", "structure": {"cell": {"a": 4.128, "c": 10.905}, "sites": [["Sm", "2a", 0, 0, 0], ["Mn", "4d", 0, 0.5, 0.25], ["Ge", "4e", 0, 0, 0.3831]], "relaxed_in": "r²SCAN", "starting_structure": "a calculated one from the Materials Project"}, "values": {"plasma_frequency_eV": 1.68, "rms_fermi_velocity_1e5_m_per_s": 1.93, "resistivity_times_mean_free_path_1e-16_ohm_m2": 38.7, "lowest_plasma_frequency_eV": 1.56, "highest_plasma_frequency_eV": 1.9, "resistivity_times_mean_free_path_along_best_axis_1e-16_ohm_m2": 36.5, "resistivity_times_mean_free_path_along_worst_axis_1e-16_ohm_m2": 39.9}, "ground_state": {"method": "r²SCAN", "program": "our DFT code", "energy_above_hull_meV_per_atom": 0, "magnetic_order_without_4f_moments": "antiferromagnetic"}, "notes_on_the_results": {"notes": ["The plasma frequency is 1.56 eV in the ab plane and 1.90 along c, with a root mean square of 1.68. On their own k-mesh, these sums have 0.54 states per eV and atom at the Fermi level.", "The resistivity times λ is 39.9 × 10⁻¹⁶ Ω m² in the ab plane and 36.5 along c, with a harmonic mean of 38.7.", "The remaining notes are on the crystal's structure and ground state.", "In its magnetic order, a distortion shifts atoms by up to 0.03 Å, which is averaged out in the structure that is given."]}, "run_times": {"this_property": ["Our DFT code, r²SCAN single point with band energies, 7 runs (20 atoms, 288 k-points, spin-polarised): from 32 s (bands at 40 k-points) to 2.4 min (bands at 390 k-points) on 16 vCPUs (AMD EPYC), summing to 11 min.", "BoltzTraP2, band interpolation and Boltzmann transport, 4 runs (20 atoms): from 4 s (24 bands, 40 irreducible k-points) to 8 s (24 bands, 390 irreducible k-points) on 4 vCPUs (AMD EPYC), summing to 26 s.", "Together these used 3.1 vCPU-hours."]}}